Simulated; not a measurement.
{"series": "On bare β-Ga₂O₃(010), one Ga atom takes one OCH₃ after another", "what_changes": "their number", "about": "These values are gathered from the members' own records, and the series may have further members that aren't given here. A pair of members is compared in the methods that have both. The methods disagree on it if two put it in opposite orders, each by more than any stated margin, and it's otherwise too close to tell if one is within that margin. Signs are counted likewise. A percentage is null where the mean size is within the margin. Agreement between methods doesn't show that they're right.", "quantities": [{"quantity": "the energy to take up the last ligand from its acid, in eV", "methods_and_checks": ["A model of a step in thermal atomic layer etching. Materials and reagents are varied systematically, so this pair needn't be a known or workable etch. Each value is the energy of its equation's right side less the left, so a large positive one is a very unfavourable step. What isn't in square brackets is a gas. Each gas is the one written molecule, though some would condense or form dimers, as those of Al and Ga do strongly. Plane-wave PAW DFT, with no zero-point terms. Learned potentials proposed the structures, r²SCAN+rVV10 converged them, and any other method is a single point on those. RPBE has no dispersion term, so can put a state that dispersion binds, as it does a large adsorbed molecule, far too high. This sort missed our check against whether acetylacetone etches oxide powders continuously, a little or not at all, which tests only an order. Over 9 cases, the energy of an atom's whole removal from one flat face in r²SCAN+rVV10 put 7 of 20 like pairs (35%) in the measured order, where the mark was 75% and chance gives 50%. So these energies alone don't tell which oxides an acid etches. No other acid was tested. Split afterwards, 4 of 6 pairs of one valence were right, but only 3 of the other 14. The likely reason is that these energies lack the entropy of the gas that is used up, and so favour a metal that takes more ligands. With two or more ligands on the atom, one search alone can miss a far lower form. "], "members": [{"member": "1", "note": "[surface] + CH₃OH → [Ga with 1 OCH₃, 1 H]. With 1 OCH₃, 1 of the surface's own O has changed site. That state's energy includes this, on which the methods can differ much. The whole face can rebuild to a lower form.", "r²SCAN+rVV10": -2.98, "HSE06-D3(BJ)": -3.02, "rev-vdW-DF2": -2.71, "RPBE": -2.36, "ωB97M-V": -2.94}, {"member": "2", "note": "[Ga with 1 OCH₃, 1 H] + CH₃OH → [Ga with 2 OCH₃, 2 H]. With 1 OCH₃, 1 of the surface's own O has changed site. That state's energy includes this, on which the methods can differ much. With 2 OCH₃, 1 of the surface's own O has changed site. That state's energy includes this, on which the methods can differ much. The whole face can rebuild to a lower form.", "r²SCAN+rVV10": -2.68, "HSE06-D3(BJ)": -2.49, "rev-vdW-DF2": -2.24, "RPBE": -1.06, "ωB97M-V": -2.73}, {"member": "3", "note": "[Ga with 2 OCH₃, 2 H] + CH₃OH → [Ga with 3 OCH₃, 3 H]. With 2 OCH₃, 1 of the surface's own O has changed site. That state's energy includes this, on which the methods can differ much. With 3 OCH₃, 1 of the surface's own O has changed site. That state's energy includes this, on which the methods can differ much. The whole face can rebuild to a lower form.", "r²SCAN+rVV10": -1.44, "HSE06-D3(BJ)": -1.29, "rev-vdW-DF2": -1.22, "RPBE": -0.37, "ωB97M-V": -1.38}], "agreement": {"margin": 0.03, "all methods but RPBE": {"on_each_member's_sign": {"agree": 3, "disagree": 0}, "on_each_pair's_order": {"agree": 3, "disagree": 0}}, "all methods": {"on_each_member's_sign": {"agree": 3, "disagree": 0}, "on_each_pair's_order": {"agree": 3, "disagree": 0}}, "HSE06-D3(BJ) against r²SCAN+rVV10": {"on_each_member's_sign": {"agree": 3, "disagree": 0}, "on_each_pair's_order": {"agree": 3, "disagree": 0}, "mean_difference": 0.1, "mean_absolute_difference_as_percent_of_the_mean_size": 5.4, "mean_absolute_difference_in_changes_between_members_as_percent_of_their_mean_size": 14.9}, "rev-vdW-DF2 against r²SCAN+rVV10": {"on_each_member's_sign": {"agree": 3, "disagree": 0}, "on_each_pair's_order": {"agree": 3, "disagree": 0}, "mean_difference": 0.31, "mean_absolute_difference_as_percent_of_the_mean_size": 13.1, "mean_absolute_difference_in_changes_between_members_as_percent_of_their_mean_size": 14.3}, "ωB97M-V against r²SCAN+rVV10": {"on_each_member's_sign": {"agree": 3, "disagree": 0}, "on_each_pair's_order": {"agree": 3, "disagree": 0}, "mean_difference": 0.0167, "mean_absolute_difference_as_percent_of_the_mean_size": 2.1, "mean_absolute_difference_in_changes_between_members_as_percent_of_their_mean_size": 7.1}, "RPBE against r²SCAN+rVV10": {"on_each_member's_sign": {"agree": 3, "disagree": 0}, "on_each_pair's_order": {"agree": 3, "disagree": 0}, "mean_difference": 1.1, "mean_absolute_difference_as_percent_of_the_mean_size": 46.6, "mean_absolute_difference_in_changes_between_members_as_percent_of_their_mean_size": 64.9}}}]}